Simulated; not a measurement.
{"formula": "LaPtCuIn2", "space_group": "P4/nmm", "property": "electric field gradients and quadrupole couplings", "method": {"name": "r²SCAN", "program": "dft", "known_error": "In our tests on 74 crystals, 83 quadrupole couplings of various elements lay typically 10% from the measured ones, and within 25% four times in five, though small ones can be far off."}, "notes": ["Spin–orbit coupling is left out, which can move the gradients at and beside Pt and In. In our tests it moved some heavy elements' by next to nothing, and Bi's in Bi₂Se₃ by over half."], "caution": "Some of these results are doubtful; see the notes after them.", "values": {"sites": null}, "structure": {"origin_choice": 2, "cell": {"a": 4.524, "c": 10.874}, "sites": [["La", "2c", 0.25, 0.25, 0.2455], ["Pt", "2c", 0.25, 0.25, 0.6411], ["Cu", "2a", 0.75, 0.25, 0], ["In", "2b", 0.75, 0.25, 0.5], ["In", "2c", 0.25, 0.25, 0.8844]], "relaxed_in": "r²SCAN", "starting_structure": "a calculated one from the Open Quantum Materials Database"}, "ground_state": {"method": "r²SCAN", "program": "dft", "energy_above_hull_meV_per_atom": 73, "magnetic_order": "none"}, "notes_on_the_results": {"notes": ["The gradients are for atoms at rest. Vzz is the tensor's principal value of largest size, in 10²¹ V/m², and η its asymmetry. A site's number counts its element's sites in the structure's order. None is given as a value, since a gradient at Pt didn't settle.", "The gradient at Pt didn't settle, since its Vzz of about −1.21 changes by 0.30 on a coarser mesh of k-points.", "Vzz at other sites: La +8.93, Cu +0.52, In1 −3.77, In2 −1.93.", "At another element's site that isn't called unsure, a coarser mesh of k-points may change the gradient by up to a quarter, or by 0.04 × 10²¹ V/m² where it is small."]}, "run_times": {"this_property": ["r²SCAN single point with electric field gradients (10 atoms, 1,690 k-points, 800 eV cutoff): 88 s on 16 vCPUs (Intel Xeon).", "r²SCAN single point with electric field gradients (10 atoms, 784 k-points, 800 eV cutoff): 3.5 min on 4 vCPUs (Intel Xeon).", "Together these used 37 vCPU-minutes."]}}